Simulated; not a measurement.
{"fragment": "N2H4", "formula": "H4N2", "covered_by": "PF3*, 3 in the cell, or 3.0 a nm²", "face": "Rh(111)", "about": "Part of a network of reactions for the thermal atomic layer deposition of Rh on itself. The slab was cut from the crystal at rev-vdW-DF2's lattice (a = 3.811 Å), and is 6.6 Å thick, with its lowest 50% of atoms held. In rev-vdW-DF2's tests of this slab with Cl, CO and an adatom, a finer k-mesh than the energies' moved an energy of adsorption by up to 0.01 eV (0.6%), a wider cell (where the site was the same) by 0.04 eV (2.1%), and more held layers by 0.06 eV (3.0%), where the percentages are of those energies' mean size. The clean slab has no moment in rev-vdW-DF2, but r²SCAN+rVV10 has a magnetic state that is 3 meV an atom lower, which isn't used.", "method": "Plane-wave PAW DFT in our DFT code. rev-vdW-DF2 made the structures and vibrations, from starts that learned potentials proposed, and r²SCAN+rVV10, optB88-vdW and RPBE are single points on those structures. optB88-vdW is close kin to rev-vdW-DF2, so their agreement shows little. RPBE has no dispersion, so it binds large fragments too weakly, to the slab and to each other. A star marks what is adsorbed. Energies are electronic, with no zero-point energy unless they say so. PET-MAD ran with D3 dispersion. The slab is Rh64, with its lowest 32 atoms held, in a cell of 1.01 nm² by 22.5 Å, with a dipole correction. Its k-mesh is 2×2 shifted for structures and 3×3 shifted for energies, which are extrapolated from a Gaussian smearing of 0.2 eV. Each energy had a search for lower electronic states. rev-vdW-DF2's also tested for a magnet, and the other methods have spin only where it found one. In a bond or a structure the slab's atoms are marked (s) and the layer's (l), and z is from the slab's highest atom under the layer alone. Atoms count as bonded within 1.22 times the sum of their covalent radii plus 0.1 Å, and hollows of different stacking aren't told apart. Wavenumbers are with the slab held still, so by the reduced mass the stretch of a bond to one of its atoms is too low, by up to about half where that atom is much the lighter. The layer is held still too, so the stretch of a heavy atom's bond to one of its light atoms can be several times too low. The layer's copies are spectators, and whatever the equation names is added to them. Every structure has that same count, which stay whole on the slab but are arranged anew, and its energy is taken against the layer alone, as its own search arranged it, which needn't be the lowest way. What is added can squeeze the spectators into the rest of a small cell, which can cost more than on a wide face at this coverage. Only a metal atom that is added, bare or in a complex, may bond to spectators, and not if one of its ligands is their like. Any other bond to one counts as another species, and so as another step. Whether such a layer would form, or last at a process's temperature, isn't tested here.", "the_layer_alone_in_rev-vdW-DF2": {"copies_by_their_bonds": {"P to 1 Rh": 3}}, "known_errors": ["Against 9 binding energies of H, O and small molecules on Ru, Rh and Ir, derived from measurements, the mean absolute error was 0.33 eV (29% of the mean size) in rev-vdW-DF2, 0.49 (43%) in r²SCAN+rVV10, 0.33 (29%) in optB88-vdW and 0.29 (25%) in RPBE. In rev-vdW-DF2, all of them were too strong. RPBE's error is mostly that of NH₃ and two alkanes, which it binds too weakly or not at all. In rev-vdW-DF2, 7 differences between them of over 0.2 eV (0.61 on average) were 25% off, and 100% had the right sign. So rev-vdW-DF2 missed our pass mark (0.2 eV and 25%, with differences under 50% off and 85% right in sign). Trends between faces are barely tested. No measured case had a halogen, a precursor or a large ligand, or was on Mo or a compound.", "That check is of clean faces. Among spectators only two values were checked, water's binding among O on Ru and CO's barrier to burning among O on Rh (with 0.44 of a layer, against the measured 0.5), and the mean absolute error was 0.18 eV (20% of the mean size) in rev-vdW-DF2, 0.33 (37%) in r²SCAN+rVV10, 0.18 (21%) in optB88-vdW and 0.27 (30%) in RPBE. These are too few for a pass.", "A lower arrangement may exist. A fragment that is no step's reactant has seldom had such a start.", "Of 161 random states and tops on covered faces, a search twice as long from another seed found one lower by over 0.1 eV for 29 (18%), by 1.12 eV at most, and only a higher one for 25. It found one for 1 of the 2 that had none.", "In 14 random cases with no spin in the narrower cells, VASP's r²SCAN+rVV10 gave the saddles' heights over their two ends within 0.008 eV of this program's on average (1.0% of their mean size), and 0.04 eV at worst."], "search": "The learned potential PET-MAD relaxed 72 starts, and then 32 changes to the lowest. Another learned potential relaxed the lowest again. DFT relaxed 5 of the proposed structures.", "reaction": "N2H4(g) → N2H4*", "its_energy_eV": {"covered": {"rev-vdW-DF2": -1.82, "r²SCAN+rVV10": -2.0, "optB88-vdW": -1.82, "RPBE": -0.75, "range": "1.25 eV, 78% of their mean size (0.18 eV without RPBE)", "signs": "agree"}, "clean": {"rev-vdW-DF2": -1.56, "r²SCAN+rVV10": -1.76, "optB88-vdW": -1.52, "RPBE": -0.6}}, "rise_from_the_clean_face_eV": {"rev-vdW-DF2": -0.25, "r²SCAN+rVV10": -0.24, "optB88-vdW": -0.3, "RPBE": -0.15, "range": "0.15 eV, 64% of their mean size (0.06 eV without RPBE)", "signs": "agree"}, "in_rev-vdW-DF2": {"bonded": "N to 1 Rh (×2)", "bonded_on_the_clean_face": "N to 1 Rh (×2)", "bonds_to_the_slab_Å": {"N1–Rh(s)": [2.15], "N4–Rh(s)": [2.13]}, "own_bonds_Å": {"N1–H2": 1.03, "N1–H3": 1.03, "N1–N4": 1.47, "N4–H5": 1.03, "N4–H6": 1.03}, "bader_charge_e": 0.34, "bader_charges_e": {"N1": -0.66, "H2": 0.42, "H3": 0.42, "N4": -0.65, "H5": 0.41, "H6": 0.41}, "work_function_eV": {"the_layer_alone": 5.61, "with_it": 4.68}, "wavenumbers_cm-1": "87 130 192 324 426 496 547 844 1069 1111 1117 1349 1536 1558 3287 3299 3378 3391", "to_the_nearest_spectators_Å": ["H3–F(l) 2.40", "H2–F(l) 2.41", "N1–P(l) 3.46"], "structure_Å": "N1 0.00 0.00 1.98; H2 -0.57 -0.70 2.47; H3 0.89 0.13 2.48; N4 -0.73 1.28 1.96; H5 -1.62 1.18 2.45; H6 -0.16 2.00 2.43; Rh(s) 0.31 -0.54 -0.07; Rh(s) -1.01 1.76 -0.10; F(l) 2.84 1.47 2.86; F(l) -2.69 -1.76 2.87; P(l) 1.72 -3.00 2.12"}, "run_times": ["a search for a fragment's layers with the learned potential PET-MAD (96 atoms): 1,648 s on 16 vCPUs (AMD EPYC).", "anneals by molecular dynamics, and relaxations with a learned potential, and not DFT (76 atoms): 96 s on one shared H100.", "relaxations with a learned potential, and not DFT, 2 runs (76 to 82 atoms): 1 to 2 s each on one shared H100.", "rev-vdW-DF2 relaxation of a slab in our DFT code, 9 runs (76 to 82 atoms): 60 to 144 s each on 16 vCPUs (AMD EPYC, Intel Xeon).", "rev-vdW-DF2 single point on a slab in our DFT code, with a search for lower electronic states, 3 runs (76 to 82 atoms): 48 to 1,222 s each on 16 vCPUs (AMD EPYC, Intel Xeon).", "a search for a fragment's poses with the learned potential PET-MAD (70 atoms): 148 s on 16 vCPUs (AMD EPYC).", "a search for a fragment's poses among spectators with the learned potential PET-MAD (82 atoms): 356 s on 16 vCPUs (AMD EPYC).", "r²SCAN+rVV10 single point on a slab in our DFT code, with a search for lower electronic states, 2 runs (76 to 82 atoms): 117 to 143 s each on 16 vCPUs (AMD EPYC).", "optB88-vdW single point on a slab in our DFT code, with a search for lower electronic states, 2 runs (76 to 82 atoms): 39 to 60 s each on 16 vCPUs (AMD EPYC).", "RPBE single point on a slab in our DFT code, with a search for lower electronic states, 2 runs (76 to 82 atoms): 44 to 48 s each on 16 vCPUs (AMD EPYC).", "rev-vdW-DF2 force constants of an adsorbate by finite differences in our DFT code (82 atoms): 735 s on 16 vCPUs (AMD EPYC)."]}